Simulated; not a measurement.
{"formula": "Mg2ZrRh4Sn", "space_group": "P4/mmm", "property": "electric field gradients and quadrupole couplings", "method": {"name": "r²SCAN", "program": "dft", "known_error": "In our tests on 74 crystals, 83 quadrupole couplings of various elements lay typically 10% from the measured ones, and within 25% four times in five, though small ones can be far off."}, "notes": ["The gradients are for atoms at rest. Vzz is the tensor's principal value of largest size. A coupling is the size of eQVzz/h, for the isotope's tabulated quadrupole moment Q (Stone, IAEA, INDC(NDS)-0833, 2021). A site's number counts its element's sites in the structure's order.", "Spin–orbit coupling is left out, which can move the gradients at and beside Sn. In our tests it moved some heavy elements' by next to nothing, and Bi's in Bi₂Se₃ by over half."], "caution": "Some of these results are doubtful; see the notes after them.", "values": {"sites": {"Mg1": {"Vzz_1e21_V_per_m2": -0.52, "asymmetry": 0.0, "Vzz_axis": "along c", "isotope": "25Mg", "quadrupole_coupling_size_MHz": 2.49, "highest_NQR_line_MHz": 0.746}, "Mg2": {"Vzz_1e21_V_per_m2": 0.7, "asymmetry": 0.0, "Vzz_axis": "along c", "isotope": "25Mg", "quadrupole_coupling_size_MHz": 3.35, "highest_NQR_line_MHz": 1.01}, "Zr": {"Vzz_1e21_V_per_m2": 1.42, "asymmetry": 0.0, "isotope": "91Zr", "quadrupole_coupling_size_MHz": 6.06, "highest_NQR_line_MHz": 1.82}, "Rh": {"Vzz_1e21_V_per_m2": -3.39, "asymmetry": 0.98}, "Sn": {"Vzz_1e21_V_per_m2": null}}}, "structure": {"cell": {"a": 4.425, "c": 6.455}, "sites": [["Mg", "1a", 0, 0, 0], ["Mg", "1d", 0.5, 0.5, 0.5], ["Zr", "1b", 0, 0, 0.5], ["Rh", "4i", 0, 0.5, 0.2474], ["Sn", "1c", 0.5, 0.5, 0]], "relaxed_in": "r²SCAN", "starting_structure": "a calculated one from the Open Quantum Materials Database"}, "ground_state": {"method": "r²SCAN", "program": "dft", "energy_above_hull_meV_per_atom": 0, "magnetic_order": "none"}, "notes_on_the_results": {"notes": ["In 10²¹ V/m², Vzz comes out as under 0.005 in size at Sn. That isn't given as a value, since it changes much with the k-points.", "At Zr and Rh, a coarser mesh of k-points may change the gradient by up to a quarter, or by 0.04 × 10²¹ V/m² where it is small.", "Where the asymmetry is near 1, Vzz's sign and axis say little."]}, "run_times": {"this_property": ["r²SCAN single point with electric field gradients (8 atoms, 3,042 k-points): 8 s on 16 vCPUs (AMD EPYC).", "r²SCAN single point with electric field gradients (8 atoms, 1,400 k-points): 22 s on 4 vCPUs (AMD EPYC).", "Together these used 3.6 vCPU-minutes."]}}